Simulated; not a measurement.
{"formula": "Ba2UTaS6", "space_group": "R-3m", "property": "band gap", "method": {"name": "HSE06, without phonons or spin–orbit coupling", "program": "dft", "known_error": "In our tests HSE06 left no gap in two magnets that are measured to have one of about 1 eV or more."}, "notes": ["The calculation keeps the crystal's symmetry, so it could miss a gap that needs orbitals or charges to order, or atoms to pair.", "Spin–orbit coupling, which is left out, can open a gap in a partly filled 4d or 5d shell.", "The remaining notes are on the crystal's structure and ground state.", "A partly filled 5f shell has several states in r²SCAN, and a calculation can end in one that is up to 0.1 eV per atom above the lowest, with another gap and another ranking of the magnetic orders.", "The ground state's moments on uranium are the spins alone, without the orbital moments that spin–orbit coupling brings. The real moments on uranium, and their order, may be quite different, or they may vanish.", "r²SCAN puts the filled 5f levels of uranium too high and the empty ones too low, which can close a gap.", "r²SCAN+rVV10 can give a metal moments that are too large, or that the real one lacks, and can choose the wrong order."], "caution": "The crystal's structure or ground state is in some doubt; see the notes after the results.", "values": {"band_gap_eV": 0.0}, "structure": {"cell": {"a": 7.006, "c": 36.064}, "sites": [["Ba", "6c", 0, 0, 0.1302], ["Ba", "6c", 0, 0, 0.2961], ["U", "6c", 0, 0, 0.4151], ["Ta", "3a", 0, 0, 0], ["Ta", "3b", 0, 0, 0.5], ["S", "18h", 0.1623, 0.8377, 0.0392], ["S", "18h", 0.1637, 0.8363, 0.2055]], "relaxed_in": "r²SCAN+rVV10", "starting_structure": "a calculated one from the Alexandria database"}, "ground_state": {"method": "r²SCAN+rVV10", "program": "dft", "energy_above_hull_meV_per_atom": 62, "band_gap_eV": 0.0, "band_gap_with_spin_orbit_eV": 0.0, "magnetic_order": "antiferromagnetic"}, "notes_on_the_results": {"notes": ["The remaining notes are on the crystal's structure and ground state.", "The Ta ions lie on a symmetry axis and, by a rough count from the net moment, may have their d level partly filled, and no run started from a Jahn–Teller distortion that alternates from ion to ion. So r²SCAN+rVV10 could have missed a gap that needs such a distortion, or an order of the orbitals or charges.", "Spin–orbit coupling takes the ground state's density of states at the Fermi level from 0.22 to 0.26 per eV per atom."]}, "run_times": {"this_property": ["HSE06 single point with band energies, 2 runs (40 atoms, 16 k-points, bands at 2 k-points, spin-polarised): 16 to 25 min each on 32 vCPUs (Intel Xeon).", "PBEsol+U single point, 6 runs (40 atoms, 4 k-points, spin-polarised): 35 to 84 s each on 4 vCPUs (Intel Xeon), summing to 6.7 min.", "PBEsol+U search for the lowest filling of the orbitals (40 atoms, 4 k-points, spin-polarised, light settings): 12 min on 4 vCPUs (Intel Xeon).", "Together these used 23 vCPU-hours."]}}